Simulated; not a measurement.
{"formula": "ZrIn6", "space_group": "Fm-3m", "property": "relaxed structure and formation energy", "method": {"name": "r²SCAN", "program": "dft", "known_error": "On alloys and other crystals with few anions or none in our tests, it missed measured formation enthalpies by 0.05 eV per atom and volumes by 1.5% on average. Its competing phases and elements may have used any of our builds. Put on one zero, their energies agreed within 0.13 meV per atom in nine of ten, but about one magnetic run in fifty ended in another state."}, "notes": ["A learned potential took the relaxation's first steps, and DFT finished it. No distortion of lower symmetry was looked for, except any that an order of spins or orbitals brings, so the crystal may be unstable against one.", "The hull is built from a list of measured and predicted phases of these elements, in the same method. Most of those were relaxed by a learned potential and then loosely by DFT, which in a few left the potential's cell as it was.", "In our tests the cohesive energies of 22 transition metals missed by 0.4 eV per atom on average, and a compound carries its elements' errors in proportion.", "The states at the Fermi level are averaged over about 0.1 eV.", "The formation energy is relative to ω-Zr (lower in r²SCAN than its usual form) and tetragonal In."], "structure": {"cell": {"a": 8.881}, "sites": [["Zr", "4a", 0, 0, 0], ["In", "24d", 0, 0.25, 0.25]], "relaxed_in": "r²SCAN", "before_relaxation": {"source": "a guess, made by putting other elements into another crystal's structure, and relaxing or resizing it with learned potentials", "space_group": "Fm-3m", "cell": {"a": 8.9}, "sites": [["Zr", "4a", 0, 0, 0], ["In", "24d", 0, 0.25, 0.25]]}}, "values": {"formation_energy_eV_per_atom": -0.167, "energy_above_hull_meV_per_atom": 52, "cohesive_energy_eV_per_atom": 3.04, "band_gap_eV": 0.0, "states_at_fermi_level_per_eV_per_atom": 0.49, "unenhanced_sommerfeld_coefficient_mJ_per_K2_per_mol_of_atoms": 1.16, "density_g_per_cm3": 7.4, "volume_Å3_per_atom": 25.02, "magnetic_order": "none", "dimensions_of_bonding": 3, "is_polar": false, "nearest_neighbours_Å": {"Zr–In": 3.14}, "neighbours": {"Zr": "12 In at 3.14 Å [cuboctahedron]", "In": "2 Zr at 3.14 Å and 8 In at 3.14 Å"}, "lowest_mixture_of_other_formulas": [{"formula": "ZrIn3", "space_group": "I4/mmm", "share_of_atoms": 0.571, "formation_energy_eV_per_atom": -0.335, "structure_is_from": "the Materials Project"}, {"formula": "In", "space_group": "Cmce", "share_of_atoms": 0.429, "formation_energy_eV_per_atom": -0.019, "lies_below_the_elements_reference": true, "structure_is_by_analogy": true}], "energy_above_that_mixture_meV_per_atom": 33}, "notes_on_the_results": {"notes": ["The crystal lies 52 meV per atom above another structure of this formula, one from our own calculations in space group P6_3/mmc. That structure has a formation energy of −0.219 eV per atom and 25.0 Å³ per atom, and is listed with 14 atoms in its primitive cell. On its own mesh of k-points, that structure's gap is zero in r²SCAN.", "The relaxed crystal is itself among the listed phases, one built by analogy with a form of Mg₂ZrIn₄.", "No lower state came from starting with parallel or opposed spins."]}, "run_times": {"relaxation_and_ground_state": ["The learned potential PET-MAD, first guess at the structure, which DFT may not use (7 atoms): 8 s on 4 vCPUs (AMD EPYC).", "r²SCAN single point, 7 runs: from 10 s (7 atoms, 4×4×4 k-mesh, spin-polarised) to 30 s (14 atoms, 108 k-points, spin-polarised, light settings) on 4 vCPUs (Intel Xeon), summing to 1.9 min.", "r²SCAN relaxation (7 atoms, 6×6×6 k-mesh, 4 steps): 10 s on 4 vCPUs (Intel Xeon).", "r²SCAN single point with band energies (7 atoms, 7×7×7 k-mesh, bands at 68 k-points): 24 s on 4 vCPUs (Intel Xeon).", "Together these used 11 vCPU-minutes."]}}